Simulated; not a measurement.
{"formula": "C10H13BiI2O2", "space_group": "C2/c", "property": "refractive index and optical absorption", "method": {"name": "r²SCAN+rVV10 by independent particles, moved to HSE06's gap, without excitons, local fields, phonons or spin–orbit coupling", "program": "dft", "known_error": "In our tests on three crystals of molecules or rare-gas atoms the refractive index was 6 to 9% too high, partly because their relaxed cells are denser than the measured ones."}, "notes": ["The onsets rest on HSE06's gap, which is too narrow in such crystals, and leave out excitons, which lower a real edge and so take back much of that error, or reverse it. In our two tests, that gap lay 0.3 and 0.4 eV above the measured edge of absorption.", "Coordinates of k are in the reciprocal axes of the conventional cell.", "The remaining notes are on the crystal's structure and ground state.", "In a crystal of molecules, the gap in r²SCAN+rVV10 was typically 35 to 45% narrower than by G₀W₀ in our tests.", "With spin–orbit coupling a gap in r²SCAN+rVV10 is usually too narrow, so it needn't be nearer the real one than the gap without."], "caution": "Some of these results are doubtful; see the notes after them.", "structure": {"cell": {"a": 15.158, "b": 11.847, "c": 8.618, "beta": 116.4}, "sites": [["H", "4e", 0, 0.1485, 0.25], ["H", "8f", 0.122, 0.0456, 0.5032], ["H", "8f", 0.1105, 0.1911, 0.1449], ["H", "8f", 0.1751, 0.3779, 0.2244], ["H", "8f", 0.2113, 0.1436, 0.1103], ["H", "8f", 0.225, 0.4428, 0.0938], ["H", "8f", 0.2184, 0.1816, 0.7839], ["C", "4e", 0, 0.0569, 0.25], ["C", "4e", 0, 0.8231, 0.25], ["C", "8f", 0.069, 0.0012, 0.8924], ["C", "8f", 0.0686, 0.1188, 0.8932], ["C", "8f", 0.1386, 0.1834, 0.0479], ["C", "8f", 0.2123, 0.363, 0.1427], ["Bi", "4e", 0, 0.6347, 0.25], ["O", "8f", 0.1508, 0.2956, 0.9953], ["I", "8f", 0.0976, 0.3523, 0.5066]], "relaxed_in": "r²SCAN+rVV10", "starting_structure": "a measured one from the Crystallography Open Database"}, "values": {"refractive_index_at_long_wavelengths": 1.95, "electronic_permittivity": 3.81, "refractive_index_at_589_nm": 2.04, "refractive_index_at_589_nm_by_polarisation": {"at 39° from a": 1.91, "along b": 1.99, "at 13° from c": 2.21}, "birefringence_at_long_wavelengths": 0.218, "birefringence_at_589_nm": 0.298, "abbe_number": 14, "onset_of_direct_absorption_at_1_per_μm_eV": 3.64, "onset_above_band_gap_eV": 0.03, "onset_of_direct_absorption_at_10_per_μm_eV": 3.7, "direct_absorption_at_589_nm_per_μm": 0, "efficiency_of_an_ideal_solar_cell_0.5_μm_thick_by_direct_absorption_percent": 0.8}, "ground_state": {"method": "r²SCAN+rVV10", "program": "dft", "energy_above_hull_meV_per_atom": 194, "magnetic_order": "none"}, "notes_on_the_results": {"notes": ["Every transition is moved up by 0.58 eV, which makes the least direct gap 3.64 eV, as in HSE06. The band gap in HSE06 is 3.61 eV, and without phonons nothing is absorbed between the two.", "The transition across r²SCAN+rVV10's least direct gap, at a point near k = (0.31, 0.53, −0.4), is weak: its Kane energy 2|p|²/m is 0.32 eV, as a mean over polarisations. The first transition at that point whose mean Kane energy is 1 eV or more lies 0.56 eV higher. But absorption is strong just above that gap, so the transition across the least direct gap doesn't describe the edge.", "Some polarisation reaches 1 per μm at 3.64 eV, and at 3.87 eV all of them do, a spread of 0.23 eV. The first polarisation lies at 26° from c and the last along b, 90° apart.", "Up to 11 eV, the mean ε₂, smoothed by 0.1 eV, has peaks of 4.5 at 4.3 eV, 6.5 at 4.8 eV, 4.0 at 5.7 eV and 2.8 at 7.9 eV.", "Local fields, which are strong in a molecule or a molecular ion, would lower the index most along its bonds, and can halve the birefringence, though they hardly changed a carbonate's. If p, d or f levels of Bi and I form a band edge, spin–orbit coupling mixes them, which can brighten a weak or forbidden transition, though not one that parity forbids, and can shrink the spread between polarisations.", "Spin–orbit coupling, which is left out, narrows the least direct gap by 0.58 eV, and may move the onsets by as much. A solar cell's efficiency could be far from this one."]}, "run_times": {"this_property": ["HSE06 single point with band energies (56 atoms, 12 k-points, bands at 7 k-points): 37 s on 32 vCPUs (Intel Xeon).", "r²SCAN+rVV10 single point with independent-particle optics (56 atoms, 24 k-points, 12-point k-mesh for the optics, 268 bands, k·p interpolation between the k-points): 72 s on 16 vCPUs (Intel Xeon).", "r²SCAN+rVV10 single point with independent-particle optics (56 atoms, 24 k-points, 1 k-point for the optics, 84 empty bands): 37 s on 16 vCPUs (Intel Xeon).", "Together these used 49 vCPU-minutes."]}}